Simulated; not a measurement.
{"formula": "ScPt3In2", "space_group": "Cmmm", "property": "electric field gradients and quadrupole couplings", "method": {"name": "r²SCAN", "program": "dft", "known_error": "These runs use's own PAW data, which differ from the ground state's."}, "notes": ["The gradients are for atoms at rest. Vzz is the tensor's principal value of largest size. A coupling is the size of eQVzz/h, for the isotope's tabulated quadrupole moment Q (Stone, IAEA, INDC(NDS)-0833, 2021). A site's number counts its element's sites in the structure's order.", "Spin–orbit coupling is left out, which can move the gradients at and beside Pt and In. In our tests it moved some heavy elements' by next to nothing, and Bi's in Bi₂Se₃ by over half."], "caution": "Some of these results are doubtful; see the notes after them.", "values": {"sites": {"Sc": {"Vzz_1e21_V_per_m2": 0.88, "asymmetry": 0.43, "isotope": "45Sc", "quadrupole_coupling_size_MHz": 4.66, "highest_NQR_line_MHz": 0.979}, "Pt1": {"Vzz_1e21_V_per_m2": -12.1, "asymmetry": 0.58, "Vzz_axis": "along c (towards a neighbouring Pt)"}, "Pt2": {"Vzz_1e21_V_per_m2": -11.5, "asymmetry": 0.13, "Vzz_axis": "towards a neighbouring Pt"}, "In1": {"Vzz_1e21_V_per_m2": -4.55, "asymmetry": 0.44, "isotope": "115In", "quadrupole_coupling_size_MHz": 84.9, "highest_NQR_line_MHz": 13.9}, "In2": {"Vzz_1e21_V_per_m2": 6.75, "asymmetry": 0.71, "isotope": "115In", "quadrupole_coupling_size_MHz": 126, "highest_NQR_line_MHz": 20.1}, "In3": {"Vzz_1e21_V_per_m2": -4.53, "asymmetry": 0.94, "isotope": "115In", "quadrupole_coupling_size_MHz": 84.6, "highest_NQR_line_MHz": 13.0}}}, "structure": {"cell": {"a": 4.864, "b": 14.685, "c": 5.929}, "sites": [["Sc", "4i", 0, 0.164, 0], ["Pt", "4k", 0, 0, 0.2537], ["Pt", "8n", 0, 0.3269, 0.2464], ["In", "2b", 0.5, 0, 0], ["In", "2c", 0.5, 0, 0.5], ["In", "4j", 0, 0.1661, 0.5]], "relaxed_in": "r²SCAN", "starting_structure": "a calculated one from the Alexandria database"}, "ground_state": {"method": "r²SCAN", "program": "dft", "energy_above_hull_meV_per_atom": 83, "magnetic_order": "none"}, "notes_on_the_results": {"notes": ["By Löwdin's projections in the DFT code, Pt1's d orbitals hold 9.11 electrons, and dxy + dx²−y² − (dxz + dyz)/2 − dz² is +0.08, with z along the axis of Vzz; Pt2's d orbitals hold 9.08 electrons, and dxy + dx²−y² − (dxz + dyz)/2 − dz² is +0.08, with z along the axis of Vzz. These counts move charge from anions to cations, so they compare only between sites with like neighbours, and to about 0.03 electron. A positive imbalance makes Vzz more positive, but uneven p orbitals, which aren't counted, often outweigh it.", "The gradient at Pt1 and Pt2 is what is left of large parts that cancel.", "At Sc, In1, In2 and In3, a coarser mesh of k-points may change the gradient by up to a quarter, or by 0.04 × 10²¹ V/m² where it is small.", "We haven't compared a gradient at Pt1 and Pt2 with measurement, so the known error doesn't cover it.", "Where the asymmetry is near 1, Vzz's sign and axis say little."]}, "run_times": {"this_property": ["r²SCAN single point with electric field gradients (12 atoms, 864 k-points): 1.7 min on 4 vCPUs (Intel Xeon).", "r²SCAN single point with electric field gradients on a coarser k-mesh as a check (12 atoms, 420 k-points): 74 s on 4 vCPUs (Intel Xeon).", "r²SCAN single point (12 atoms, 420 k-points): 69 s on 4 vCPUs (Intel Xeon).", "Together these used 16 vCPU-minutes."]}}